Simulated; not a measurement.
{"formula": "Sn3GeS4", "space_group": "Pm", "property": "Raman spectrum", "method": {"name": "harmonic modes at Γ, from force constants by displacements in r²SCAN+rVV10, and Born charges and Raman tensors by perturbation theory in r²SCAN, with Placzek's formula for a powder's areas at 532 nm and 300 K, off resonance", "program": "The DFT code, with our own scripts for the modes, their symmetries and their areas", "known_error": "In our tests on 40 insulators, half of 110 measured Raman lines were met within 1.4%, and nine in ten within 7%; the line of largest area was the one that is measured strongest in 8 of 10 crystals (whose spectra we took from memory), and no efficiency was set against a measured one."}, "notes": ["Strongest means of largest area. Widths aren't calculated, and a narrow line may stand taller.", "Only a few kinds of bond are examined in naming a mode's motion, so it may also stretch others.", "Stability away from Γ wasn't calculated.", "The values leave out spin–orbit coupling."], "caution": "Some of these results are doubtful; see the notes after them.", "structure": {"cell": {"a": 4.446, "b": 3.87, "c": 11.003, "beta": 90.12}, "sites": [["Sn", "1a", 0, 0, 0], ["Sn", "1a", 0.2444, 0, 0.4868], ["Sn", "1b", 0.4963, 0.5, 0.7304], ["Ge", "1b", 0.7311, 0.5, 0.2333], ["S", "1a", 0.3857, 0, 0.2534], ["S", "1a", 0.8876, 0, 0.7606], ["S", "1b", 0.3904, 0.5, 0.9632], ["S", "1b", 0.8531, 0.5, 0.4478]], "relaxed_in": "r²SCAN+rVV10", "starting_structure": "a calculated one from the Open Quantum Materials Database"}, "values": {"lines_allowed_by_symmetry": 21, "strongest_line_cm-1": 221, "strongest_line_percent_of_area": 18, "strongest_line_efficiency_1e-9_per_cm_per_sr": 11000, "total_efficiency_1e-9_per_cm_per_sr": 62000, "lines": [{"frequency_cm-1": 43, "symmetry": "A′", "area_percent_of_strongest": null, "kinetic_energy_and_motion": "Sn 73%, S 16%"}, {"frequency_cm-1": 49, "symmetry": "A″", "area_percent_of_strongest": null, "kinetic_energy_and_motion": "Sn 70%, S 17%"}, {"frequency_cm-1": 60, "symmetry": "A′", "area_percent_of_strongest": 12, "kinetic_energy_and_motion": "Sn 60%, S 20%, Ge 20%"}, {"frequency_cm-1": 65, "symmetry": "A″", "area_percent_of_strongest": 12, "kinetic_energy_and_motion": "Sn 85%"}, {"frequency_cm-1": 78, "symmetry": "A″", "area_percent_of_strongest": 62, "kinetic_energy_and_motion": "Ge 49%, Sn 44%"}, {"frequency_cm-1": 80, "symmetry": "A′", "area_percent_of_strongest": 1, "kinetic_energy_and_motion": "Sn 80%"}, {"frequency_cm-1": 94, "symmetry": "A′", "area_percent_of_strongest": 56, "kinetic_energy_and_motion": "Sn 84%, S 15%"}, {"frequency_cm-1": 105, "symmetry": "A′", "area_percent_of_strongest": 16, "kinetic_energy_and_motion": "Sn 42%, Ge 41%, S 17%"}, {"frequency_cm-1": 106, "symmetry": "A′", "area_percent_of_strongest": 14, "kinetic_energy_and_motion": "Sn 42%, Ge 36%, S 21%"}, {"frequency_cm-1": 173, "symmetry": "A″", "area_percent_of_strongest": 14, "kinetic_energy_and_motion": "S 75%, Ge 16%; stretches Ge–S"}, {"frequency_cm-1": 188, "symmetry": "A″", "area_percent_of_strongest": 69, "kinetic_energy_and_motion": "S 83%"}, {"frequency_cm-1": 191, "symmetry": "A′", "area_percent_of_strongest": 64, "kinetic_energy_and_motion": "S 81%, Sn 17%"}, {"frequency_cm-1": 203, "symmetry": "A′", "area_percent_of_strongest": 61, "kinetic_energy_and_motion": "S 72%, Sn 25%"}, {"frequency_cm-1": 213, "symmetry": "A″", "area_percent_of_strongest": 19, "kinetic_energy_and_motion": "S 92%"}, {"frequency_cm-1": 221, "symmetry": "A′", "area_percent_of_strongest": 100, "kinetic_energy_and_motion": "S 74%"}, {"frequency_cm-1": 222, "symmetry": "A″", "area_percent_of_strongest": 10, "kinetic_energy_and_motion": "S 94%"}, {"frequency_cm-1": 235, "symmetry": "A′", "area_percent_of_strongest": 11, "kinetic_energy_and_motion": "S 90%"}, {"frequency_cm-1": 245, "symmetry": "A′", "area_percent_of_strongest": 7, "kinetic_energy_and_motion": "S 87%"}, {"frequency_cm-1": 250, "symmetry": "A′", "area_percent_of_strongest": 10, "kinetic_energy_and_motion": "S 93%"}, {"frequency_cm-1": 258, "symmetry": "A′", "area_percent_of_strongest": 6, "kinetic_energy_and_motion": "S 77%, Ge 21%; stretches Ge–S"}, {"frequency_cm-1": 307, "symmetry": "A′", "area_percent_of_strongest": 2, "kinetic_energy_and_motion": "S 78%"}], "optical_modes_by_where_symmetry_allows_them": {"Raman and infrared": "14A′ + 7A″"}, "mean_electronic_permittivity": 12.21}, "ground_state": {"method": "r²SCAN+rVV10", "program": "dft", "energy_above_hull_meV_per_atom": 15, "magnetic_order": "none"}, "notes_on_the_results": {"notes": ["Its lines under 50 cm⁻¹ aren't counted among the strongest, in the shares or in the efficiencies. They lie close to the laser's own line, and their areas go nearly as the inverse square of an unsure frequency. As calculated, and in percent of the strongest line above 50 cm⁻¹, those areas are 47 at 43 and 29 at 49 cm⁻¹.", "The line at 188 cm⁻¹ is 69% as strong as the strongest, so the calculation's error could make them change places.", "In the vibration at 221 cm⁻¹, with the largest move of an atom taken as 0.1 Å, the first-order changes of length include +0.01 to +0.08 Å for Ge–S (2.42 to 2.48 Å long, and changing most at 2.42) and −0.05 to +0.05 Å for Sn–S (2.61 to 2.68 Å long, and changing most at 2.64).", "For the three strongest lines above 50 cm⁻¹, the sites with at least 15% of the kinetic energy are: S4 (38%) and S3 (21%) in the A′ line at 221 cm⁻¹; S2 (37%), S3 (28%) and S1 (17%) in the A″ line at 188 cm⁻¹; S2 (50%) and S1 (23%) in the A′ line at 191 cm⁻¹. An element's sites are numbered in the structure's order.", "With a least direct gap of only 1.33 eV in r²SCAN+rVV10, the Raman strengths are rough, and in our test a gap of 1.2 eV gave ZnO the wrong strongest line. They grow fast as a gap narrows, so any error in the gap shows in them, and a laser of 2.33 eV that is near the real gap, or above it, gives other strengths, by resonance.", "Polar modes are given at their transverse frequencies, with only the Raman area that is scattered within about 15 cm⁻¹ of those. Their longitudinal and oblique waves scatter at other frequencies, up to 314 cm⁻¹, and are left out of the lines, the total and the shares.", "The remaining notes are on the crystal's structure and ground state.", "At its size, the gap in r²SCAN+rVV10 is typically 20 to 40% too narrow, by our tests, and can be under half the real one."]}, "run_times": {"this_property": ["r²SCAN+rVV10 finite-difference Γ-point phonons with their ground state (8 atoms, 120 k-points): 88 s on 16 vCPUs (AMD EPYC).", "r²SCAN DFPT permittivity and Born charges with their ground state (8 atoms, 120 k-points, further k-points of its own for the field's response): 38 s on 16 vCPUs (AMD EPYC).", "r²SCAN DFPT Raman tensors and χ⁽²⁾ with their ground state (8 atoms, 60 k-points, 660-point k-mesh for the density and further k-points of its own for the field's response): 7.4 min on 16 vCPUs (AMD EPYC).", "Together these used 2.5 vCPU-hours."]}}